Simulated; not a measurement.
{"formula": "MgRhP", "space_group": "P-62m", "property": "plasma frequency and Fermi velocity", "method": {"name": "r²SCAN", "program": "The DFT code and BoltzTraP2 26.3.1", "known_error": "In our tests on 28 metals, its plasma frequencies missed the measured ones by 13% in the median and were mostly too high, most of all in the magnets Fe and FeSn, at 1.7 and 2.6 times the measured."}, "notes": ["BoltzTraP2 interpolated the bands from 160 irreducible k-points. The sums over the Fermi surface are at 300 K, without spin–orbit coupling. The plasma frequency is Drude's, unscreened. All electrons are taken to have one mean free path λ, which isn't calculated. Correlations that make electrons heavier are left out."], "caution": "Some of these results are doubtful; see the notes after them.", "values": {"plasma_frequency_eV": 4.3, "rms_fermi_velocity_1e5_m_per_s": 6.55, "resistivity_times_mean_free_path_1e-16_ohm_m2": 20.0, "lowest_plasma_frequency_eV": 1.61, "highest_plasma_frequency_eV": 7.1, "resistivity_times_mean_free_path_along_best_axis_1e-16_ohm_m2": 7.67, "resistivity_times_mean_free_path_along_worst_axis_1e-16_ohm_m2": 101}, "structure": {"cell": {"a": 6.381, "c": 3.711}, "sites": [["Mg", "3f", 0.4166, 0, 0], ["Rh", "3g", 0.7554, 0, 0.5], ["P", "1a", 0, 0, 0], ["P", "2d", "1/3", "2/3", 0.5]], "relaxed_in": "r²SCAN", "starting_structure": "a calculated one from the Alexandria database"}, "ground_state": {"method": "r²SCAN", "program": "dft", "energy_above_hull_meV_per_atom": 26, "magnetic_order": "none"}, "notes_on_the_results": {"notes": ["The plasma frequency is 1.61 eV in the ab plane and 7.10 along c, with a root mean square of 4.30. On their own k-mesh, these sums have 0.24 states per eV and atom at the Fermi level.", "The resistivity times λ is 101 × 10⁻¹⁶ Ω m² in the ab plane and 7.67 along c, with a harmonic mean of 20.0.", "Its free electrons move almost only along one direction. Such a metal often opens a gap by a Peierls distortion, which needs a larger cell or less symmetry than the relaxation allows.", "The remaining notes are on the crystal's structure and ground state.", "Learned potentials relaxed some other structures of this formula and put them higher, and DFT didn't calculate them, so one may still be lower."]}, "run_times": {"this_property": ["r²SCAN single point with band energies, 2 runs (9 atoms, 396 k-points): 18 s (bands at 70 k-points) and 20 s (bands at 160 k-points) on 4 vCPUs (AMD EPYC).", "r²SCAN single point with band energies (9 atoms, 396 k-points, bands at 320 k-points): 16 s on 16 vCPUs (AMD EPYC).", "BoltzTraP2, band interpolation and Boltzmann transport, 2 runs (9 atoms, 6 bands): 3 s (70 irreducible k-points) and 4 s (160 irreducible k-points) on 4 vCPUs (AMD EPYC).", "Together these used 7.3 vCPU-minutes."]}}